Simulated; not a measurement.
{"formula": "LiIrF6", "space_group": "R-3", "property": "refractive index and optical absorption", "method": {"name": "r²SCAN by independent particles, moved to HSE06's gap, without excitons, local fields, phonons or spin–orbit coupling", "program": "dft", "known_error": "We have no test on magnets, and in our tests on 54 other crystals with direct gaps over 1.2 eV, it missed the refractive index measured below the gap by 3% on average."}, "notes": ["Spin–orbit coupling, which is left out, may change the gap and this spectrum.", "The onsets share the error of HSE06's gap. In our one test on a magnet of a 4d or 5d metal HSE06's gap was about 2 eV wider than the measured one, and in 44 magnetic insulators of 3d metals it missed by 0.7 eV on average.", "The remaining notes are on the crystal's structure and ground state.", "The magnetic orders were compared without spin–orbit coupling, which is strong on Ir, and can change which is lowest.", "r²SCAN can choose the wrong magnetic order, or give one to a crystal that really has none."], "caution": "Some of these results are doubtful; see the notes after them.", "structure": {"cell": {"a": 4.995, "c": 13.638}, "sites": [["Li", "3a", 0, 0, 0], ["Ir", "3b", 0, 0, 0.5], ["F", "18f", 0.0133, 0.3753, 0.2477]], "relaxed_in": "r²SCAN", "starting_structure": "a measured one from the Crystallography Open Database"}, "values": {"refractive_index_at_long_wavelengths": 1.76, "electronic_permittivity": 3.09, "refractive_index_at_589_nm": 1.55, "refractive_index_at_589_nm_by_polarisation": {"across c": 1.49, "along c": 1.69}, "birefringence_at_long_wavelengths": 0.055, "birefringence_at_589_nm": 0.486, "abbe_number": null, "onset_of_direct_absorption_at_1_per_μm_eV": 1.93, "onset_above_band_gap_eV": 0.04, "onset_of_direct_absorption_at_10_per_μm_eV": 2.0, "direct_absorption_at_589_nm_per_μm": 14, "efficiency_of_an_ideal_solar_cell_0.5_μm_thick_by_direct_absorption_percent": 13.9}, "ground_state": {"method": "r²SCAN", "program": "dft", "energy_above_hull_meV_per_atom": 0, "magnetic_order": "antiferromagnetic"}, "notes_on_the_results": {"notes": ["Every transition is moved up by 1.50 eV, which makes the least direct gap 1.93 eV, as in HSE06. The band gap in HSE06 is 1.89 eV, and without phonons nothing is absorbed between the two.", "The transition across r²SCAN's least direct gap is forbidden or nearly so: its Kane energy 2|p|²/m is under 0.01 eV. No transition at that point up to 3.0 eV higher has a mean Kane energy of 1 eV. But absorption is strong just above that gap, so the transition across the least direct gap doesn't describe the edge.", "The polarisations' onsets lie close together: their spread, from where one reaches 1 per μm to where all do, is 0.05 eV.", "Up to 9 eV, the mean ε₂, smoothed, has 5 peaks, of which the lowest in energy and the most prominent are 1.5 at 2.1 eV, 0.50 at 2.6 eV, 0.71 at 3.2 eV and 4.8 at 5.4 eV.", "Light of 589 nm lies above the direct gap, so the index there is the real part of a complex one, which we haven't tested and which can change fast with the wavelength. The mean index doesn't rise from 656 nm to 486, where it is 2.05 and 1.77, so it has no Abbe number.", "Sunlight (AM1.5G) offers 17.2 mA/cm² above the band gap of 1.89 eV, of which a film 500 nm thick on a mirror, with no reflection at its front, absorbs 9.6. With only the radiative loss of a perfect absorber with that gap, a film's efficiency would be 13.9%. That is as uncertain as the absorption near the edge.", "The shift exceeds the gap that it corrects, so the strength of the absorption near the edge is uncertain. Where that absorption is strong, the index is uncertain too, even at long wavelengths. In a magnet one shift for all transitions is crude, and those within an ion's own shell, which colour many such crystals, are missing. Its magnetic order, with its orbitals, has less symmetry than the given structure, and so adds to any difference between polarisations. Domains, or warmth, would average that part out. If p, d or f levels of Ir form a band edge, spin–orbit coupling mixes them, which can brighten a weak or forbidden transition, though not one that parity forbids.", "The order of its spins splits polarisations that the given structure makes alike, so the spread of the onsets is unsure, and the birefringence may owe something to that order.", "The remaining notes are on the crystal's structure and ground state.", "In its magnetic order, a distortion strains the crystal by up to 1.0% and shifts atoms by up to 0.03 Å, which is averaged out in the structure that is given.", "Without a U, the gap in r²SCAN of a compound with moments on an open d shell can be several times too narrow.", "By the formula's charges, its Ir has four 5d electrons, and in an octahedron spin–orbit coupling usually leaves such an ion with no moment (J = 0). So the real crystal may well have no moments on Ir, and no order of them. In our tests K₂OsBr₆ and Ba₂YIrO₆ kept their moments even with the coupling, though both are really non-magnetic (Warzanowski et al., doi:10.1103/PhysRevB.108.125120, 2023; and Hammerath et al., arXiv:1707.06027, 2017)."]}, "run_times": {"this_property": ["HSE06 single point with band energies (32 atoms, 20 k-points, bands at 7 k-points, spin-polarised): 77 s on 16 vCPUs (AMD EPYC).", "r²SCAN single point with independent-particle optics, 2 runs (32 atoms, 128 k-points, spin-polarised): 65 s (1 k-point for the optics, 57 empty bands) and 48 min (108 empty bands) on 16 vCPUs (AMD EPYC).", "Together these used 13 vCPU-hours."]}}